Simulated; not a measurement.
{"formula": "Ni4PtIn", "space_group": "F-43m", "property": "orbital make-up of the electronic states", "method": {"name": "r²SCAN, with Löwdin's projections of the states", "program": "our DFT code", "known_error": "In our tests on 61 crystals, our DFT code and VASP agreed within 0.05 eV on a centre and 1 point on a share nine times in ten, but another choice of orbitals often changes a share by 10 to 60% of itself, and typically moves a centre by 0.1 eV, or by 0.3 for an early metal's d and 0.7 for a metal's p."}, "notes": ["Our DFT code projects the states on free atoms' orbitals, made orthogonal by Löwdin's method, and our own script averages over energy, so counts and shares are approximate.", "A shell's centre is the mean energy of the middle 80% of its filled states, over all its element's atoms, and its marks are the means around their 10% and 90% points. Its count includes its share of the bonds, so a formally empty shell has one too.", "Energies are from the Fermi level, and states are counted down to −12 eV, or −17 for In 5s and In 5p. A shell may have gaps between its marks, so its centre is a mean and needn't be a level. Weight in a distant band can pull a mark far out, and the centre too.", "Densities of states are of both spins, and are converged to about 5%, except beside narrow peaks and in dips. Those at the Fermi level are averaged over about 0.1 eV, so beside a steep edge they take in its tail.", "The rest of the states lies in shells that aren't named, such as most elements' outer s, or in no orbital, as between the atoms. Most metals' empty p shells aren't projected on, so their neighbours' counts and shares take in part of that weight.", "These states are calculated without spin–orbit coupling, which would split In 5p and Pt 5d."], "caution": "The crystal's structure or ground state is in some doubt; see the notes after the results.", "values": {"filled_shells": {"Ni 3d": {"electrons_per_atom": 8.9, "centre_eV": -1.85, "lower_mark_eV": -3.9, "upper_mark_eV": -0.5}, "Pt 5d": {"electrons_per_atom": 9.1, "centre_eV": -3.36, "lower_mark_eV": -5.1, "upper_mark_eV": -0.8}, "In 5s": {"electrons_per_atom": 1.2, "centre_eV": -7.29, "lower_mark_eV": -9.1, "upper_mark_eV": -3.8}, "In 5p": {"electrons_per_atom": 2.5, "centre_eV": -4.38, "lower_mark_eV": -7.0, "upper_mark_eV": -1.7}}, "states_at_the_fermi_level_per_eV_per_atom": 0.79, "mean_states_per_eV_per_atom_in_ranges_from_the_fermi_level": {"−1.5 to 0 eV": 2.1, "−0.3 to 0 eV": 1.1, "0 to 0.3 eV": 0.68, "0 to 1.5 eV": 0.54}, "shares_at_the_fermi_level_percent": {"Ni 3d": 74, "Pt 5d": 10, "In 5p": 4, "In 5s": 1, "the rest": 11}, "states_at_the_fermi_level_per_eV_per_atom_of_its_element": {"Ni 3d": 0.88, "Pt 5d": 0.46, "In 5s": 0.07, "In 5p": 0.19}}, "structure": {"cell": {"a": 6.725}, "sites": [["Ni", "16e", 0.6258, 0.6258, 0.6258], ["Pt", "4a", 0, 0, 0], ["In", "4c", 0.25, 0.25, 0.25]], "relaxed_in": "r²SCAN", "starting_structure": "a calculated one from the Alexandria database"}, "ground_state": {"method": "r²SCAN", "program": "our DFT code", "energy_above_hull_meV_per_atom": 135, "magnetic_order": "ferromagnetic"}, "notes_on_the_results": {"notes": ["Within 1.5 eV of the Fermi level the density of states, per eV and atom and averaged over about 0.1 eV, is highest (2.91) at −0.60 eV. It stays above half of that from −1.38 to −0.23 eV. Within 1.5 eV of the Fermi level it is lowest (0.37) at +1.20 eV.", "The remaining notes are on the crystal's structure and ground state.", "DFT often gives a metal weak moments that the real one lacks, so this one's may not be real."]}, "run_times": {"this_property": ["Our DFT code, r²SCAN single point with density of states (6 atoms, 9×9×9 k-mesh, 17×17×17 k-mesh for the density of states, spin-polarised): 2.3 min on 4 vCPUs (Intel Xeon)."]}}